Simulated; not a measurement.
{"formula": "Sr2SnSe3", "space_group": "Immm", "property": "Seebeck coefficient against doping and temperature", "of": {"carriers": "holes"}, "method": {"name": "Boltzmann equation at a constant relaxation time, on r²SCAN's bands with spin–orbit coupling and without rVV10", "program": "The DFT code and BoltzTraP2 26.3.1", "known_error": "In our only tests with gaps over 1 eV in r²SCAN, on three oxides and TiCoSb, whose gaps reach 2.2 eV, it fell short of all 14 measured coefficients, typically by a third."}, "notes": ["BoltzTraP2 interpolated the bands from 676 k-points that symmetry leaves distinct, and misses further points near the edges by about 1 meV.", "Each mass is that of one parabolic band with as many holes and the same conductivity or Seebeck coefficient.", "While one sign of carrier conducts, the coefficient depends on how the relaxation time changes with energy, and not on its length. The second set of values has scattering in proportion to the density of states, which in doped crystals missed measurements by more, nearly always falling short, and sometimes had the wrong sign.", "The highest power factor is sought among the dopings of 10¹⁷ to 10²¹ per cm³ that give the coefficient the carriers' own sign, and leave the Fermi level within 0.5 eV of the gap.", "Doping only moves the Fermi level in the static crystal's bands, which is crude at 10²¹ per cm³. Phonon drag and polarons are left out, and whether the crystal can be so doped or so heated isn't calculated.", "The remaining notes are on the crystal's structure and ground state.", "The gap in r²SCAN+rVV10 is typically 20 to 30% too narrow, by our tests."], "caution": "Some of these results are doubtful; see the notes after them.", "values": {"net_doping_per_cm3": [1e+18, 1e+19, 1e+20, 1e+21], "seebeck_coefficient_microvolt_per_K": {"300 K": [621, 423, 228, 51], "600 K": [680, 481, 282, 79], "900 K": [701, 504, 305, 97]}, "seebeck_coefficient_with_scattering_by_density_of_states_microvolt_per_K": {"300 K": [588, 391, 205, 70], "600 K": [677, 479, 283, 94], "900 K": [704, 509, 311, 104]}, "seebeck_coefficient_by_axis_microvolt_per_K": {"a": {"300 K": [609, 410, 207, 20], "600 K": [650, 451, 252, 64], "900 K": [686, 490, 292, 115]}, "b": {"300 K": [623, 425, 230, 52], "600 K": [681, 483, 284, 80], "900 K": [702, 505, 306, 96]}, "c": {"300 K": [556, 358, 164, 16], "600 K": [621, 423, 226, 55], "900 K": [668, 470, 273, 109]}}, "conductivity_over_relaxation_time_1e18_per_ohm_m_s": {"300 K": [0.074, 0.74, 7.3, 68], "600 K": [0.07, 0.7, 6.9, 62], "900 K": [0.065, 0.64, 6.4, 57]}, "conductivity_over_relaxation_time_by_axis_1e18_per_ohm_m_s": {"a": {"300 K": [0.0058, 0.058, 0.58, 3.0], "600 K": [0.0045, 0.045, 0.43, 2.8], "900 K": [0.0037, 0.037, 0.36, 2.8]}, "b": {"300 K": [0.21, 2.1, 21, 200], "600 K": [0.2, 2.0, 20, 180], "900 K": [0.19, 1.9, 19, 170]}, "c": {"300 K": [0.0075, 0.073, 0.62, 2.1], "600 K": [0.0042, 0.042, 0.38, 2.0], "900 K": [0.0031, 0.031, 0.29, 2.0]}}, "undoped_seebeck_coefficient_microvolt_per_K": {"900 K": -307}, "undoped_seebeck_coefficient_with_scattering_by_density_of_states_microvolt_per_K": {"900 K": -614}, "undoped_seebeck_coefficient_by_axis_microvolt_per_K": {"a": {"900 K": -431}, "b": {"900 K": -310}, "c": {"900 K": 388}}, "undoped_conductivity_over_relaxation_time_1e18_per_ohm_m_s": {"900 K": 0.0034}, "undoped_conductivity_over_relaxation_time_by_axis_1e18_per_ohm_m_s": {"a": {"900 K": 0.00025}, "b": {"900 K": 0.0099}, "c": {"900 K": 8e-05}}, "undoped_carriers_of_each_sign_per_cm3": {"900 K": 1.8e+16}, "fermi_level_below_the_valence_band_top_eV": {"300 K": [-0.12, -0.06, 0.0, 0.13], "600 K": [-0.3, -0.18, -0.05, 0.13], "900 K": [-0.48, -0.3, -0.12, 0.12]}, "conductivity_mass_in_electron_masses": {"300 K": [0.38, 0.38, 0.38, 0.42], "600 K": [0.4, 0.4, 0.41, 0.45], "900 K": [0.44, 0.44, 0.44, 0.5]}, "seebeck_mass_in_electron_masses": {"300 K": [2.7, 2.7, 2.6, 1.7], "600 K": [2.1, 2.1, 2.1, 1.4], "900 K": [1.7, 1.7, 1.6, 1.2]}, "highest_power_factor_over_relaxation_time_1e10_W_per_m_K2_s": {"300 K": 43, "600 K": 72, "900 K": 82}, "doping_at_that_power_factor_per_cm3": {"300 K": 2e+20, "600 K": 3e+20, "900 K": 4e+20}, "seebeck_coefficient_at_that_power_factor_microvolt_per_K": {"300 K": 159, "600 K": 179, "900 K": 190}, "gap_of_these_bands_eV": 1.5}, "structure": {"cell": {"a": 4.367, "b": 6.161, "c": 13.13}, "sites": [["Sr", "4i", 0, 0, 0.3341], ["Sn", "2a", 0, 0, 0], ["Se", "2d", 0.5, 0, 0.5], ["Se", "4j", 0.5, 0, 0.1638]], "relaxed_in": "r²SCAN+rVV10", "starting_structure": "a calculated one from the Alexandria database"}, "ground_state": {"method": "r²SCAN+rVV10", "program": "dft", "energy_above_hull_meV_per_atom": 38, "magnetic_order": "none"}, "notes_on_the_results": {"notes": ["The bands have a gap of 1.50 eV, against a gap of 1.54 eV without spin–orbit coupling.", "Within 0.3 eV of their top, the valence bands have maxima at the zone-boundary point k = (0, 0.5, 0.5) (2 valleys). Here k is in the reciprocal axes of the conventional cell. Valleys with a barrier of under 15 meV between them count as one.", "The undoped values hang on the gap, and the coefficient above all on the assumption that electrons and holes have the same relaxation time. At 900 K they hold only for a perfect crystal, since a real one's defects can outnumber so few carriers. At 300 and 600 K the gap is too wide for the sums to give them.", "The values without an axis are for grains of all orientations side by side. It can conduct under 5% as well along a and along c as it does at best, so the coefficient there is of little use."]}, "run_times": {"this_property": ["r²SCAN single point, 2 runs (6 atoms): 7 s (48 k-points) and 9 s (240 k-points) on 4 vCPUs (AMD EPYC).", "r²SCAN single point with band energies, 3 runs (6 atoms, 48 k-points): from 7 s (bands at 15 k-points) to 13 s (bands at 80 k-points) on 4 vCPUs (AMD EPYC), summing to 29 s.", "r²SCAN+SOC single point with band energies, 4 runs (6 atoms, 48 k-points): from 6 s (bands at 48 k-points) to 32 s (bands at 127 k-points) on 16 vCPUs, summing to 91 s.", "BoltzTraP2, band interpolation and Boltzmann transport (6 atoms, 5 bands, 676 irreducible k-points): 36 s on 4 vCPUs (AMD EPYC).", "BoltzTraP2, band interpolation and search for valleys (6 atoms, 5 bands, 676 irreducible k-points): 32 s on 4 vCPUs (AMD EPYC).", "Together these used 32 vCPU-minutes."]}}